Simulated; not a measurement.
{"stack": "amorphous SiO₂ between Pt(111) electrodes", "model": "The clean cell has 189 atoms and an area of 101 Å², with sides of 10.0 and 10.0 Å. It repeats the electrode and the oxide with no vacuum, so it's a shorted capacitor with two interfaces, whose outer planes of metal are 21.1 Å apart. The electrode is 5 atomic planes of fcc Pt(111). It has r²SCAN's lattice. The oxide has its exact formula, with no further oxygen for the electrode. The learned potential PET-MAD melted the oxide and cooled it over 19 ps to its bulk's density, with springs that kept the electrode whole, the silica fully bonded and the layers from mixing. r²SCAN took the lowest of 2 such stacks, tried 28 local disturbances on it (none of the last round lowered it by over 0.06 eV), and relaxed its atoms and period. It is one model, and a real interface has many structures. A barrier comes from a straight line through the oxide's inner potentials, extended towards the metal, though in a glass they can bend. ", "method": "Plane-wave PAW DFT, with waves that fade out about a cutoff of 510 eV and end at 561, a shifted 2×2×1 k-mesh and 0.2 eV of Gaussian smearing, extrapolated to none. The meta-GGA r²SCAN relaxed all the atoms. The screened hybrid HSE06, the meta-GGA LAK and the GGA PBEsol are single points on its structures. Each functional's last run had a search for lower electronic states, and a free spin unless a note says otherwise. A hybrid gives the oxide the widest gap of these, and is the least suited to the metal. The edges of amorphous SiO₂ are the mean highest filled and lowest empty levels of 6 bulk cells of about 110 atoms, less any on an atom that lacks a bond. They lie in its bands' tails, lack spin–orbit coupling, and in HSE06 scatter by 0.03 and 0.02 eV. Learned potentials quenched those cells, which were picked from more for a low energy and a wide gap, and DFT relaxed them. The edges are lined up by the potential at the oxide's inner atoms, and followed along its slope to 2 Å from the metal's outer plane.", "known_errors": "Against 10 measured barriers for electrons, in stacks with stoichiometric interfaces, HSE06 was 1.34 eV off on average (42% of their size), mostly too low. That failed our check, as it did no better between like cases than predicting no change. Against 8 measured barriers for electrons, in stacks with oxidised interfaces, HSE06 was 0.80 eV off on average (25% of their size), mostly too low. That failed our check, as it did no better between like cases than predicting no change. A defect's shift of the barrier had the measured sign in 9 of 9 cases in HSE06, as a median over sites, though 7 of those medians were under 0.1 eV. No formation energy or size of a shift was checked.", "notes": ["With a free spin HSE06 makes a false magnet of this electrode (0.54 μB on its average atom), so its values here have no spin.", "With a free spin LAK makes a false magnet of this electrode (0.50 μB on its average atom), so its values here have no spin."], "barriers_from_the_fermi_level_eV": {"interface 1": {"electrons": {"HSE06": 3.89, "LAK": 3.2, "r²SCAN": 3.5, "PBEsol": 3.14}, "holes": {"HSE06": 3.58, "LAK": 3.02, "r²SCAN": 2.86, "PBEsol": 2.49}}, "interface 2": {"electrons": {"HSE06": 4.08, "LAK": 3.38, "r²SCAN": 3.69, "PBEsol": 3.34}, "holes": {"HSE06": 3.39, "LAK": 2.84, "r²SCAN": 2.67, "PBEsol": 2.29}}}, "bader_electrons_gained_by_the_electrode_per_nm2_of_interface": {"HSE06": 0.06, "LAK": 0.06, "r²SCAN": 0.09, "PBEsol": 0.08}, "states_at_the_fermi_level_per_eV_and_oxide_atom_by_distance_from_interface_1": {"HSE06": {"3 Å": 0.024, "6 Å": 0.0, "8 Å": 0.0, "11 Å": 0.0, "13 Å": 0.0, "15 Å": 0.0, "18 Å": 0.031}, "LAK": {"3 Å": 0.038, "6 Å": 0.0, "8 Å": 0.0, "11 Å": 0.0, "13 Å": 0.0, "15 Å": 0.0, "18 Å": 0.044}, "r²SCAN": {"3 Å": 0.041, "6 Å": 0.0, "8 Å": 0.0, "11 Å": 0.0, "13 Å": 0.0, "15 Å": 0.0, "18 Å": 0.048}, "PBEsol": {"3 Å": 0.049, "6 Å": 0.0, "8 Å": 0.0, "11 Å": 0.0, "13 Å": 0.0, "15 Å": 0.0, "18 Å": 0.057}}, "bonds_from_the_electrode_to_the_oxide_in_r²SCAN": {"interface 1": {"Pt–O": {"per_nm2": 4.0, "mean_angstrom": 2.17}, "Pt–Si": {"per_nm2": 2.0, "mean_angstrom": 2.31}}, "interface 2": {"Pt–O": {"per_nm2": 3.0, "mean_angstrom": 2.13}, "Pt–Si": {"per_nm2": 2.0, "mean_angstrom": 2.32}}}, "structure_in_r²SCAN": {"lattice_angstrom": [[10.048, 0.0, 0.0], [0.386, 10.04, 0.0], [0.904, -0.216, 30.244]], "atoms_angstrom": ["Pt -3.22 -15.25 0.17", "Pt -2.36 -12.58 0.17", "Pt -1.52 -9.92 0.16", "Pt -0.92 -7.23 0.09", "Pt -0.46 -14.55 0.04", "Pt 0.39 -11.90 0.05", "Pt 1.14 -9.27 0.17", "Pt 1.94 -6.63 0.22", "Pt 2.26 -13.91 -0.18", "Pt 3.05 -11.27 0.07", "Pt 3.82 -8.59 0.10", "Pt 4.57 -5.89 -0.23", "Pt 4.94 -13.28 0.13", "Pt 5.78 -10.54 0.09", "Pt 6.44 -7.86 0.07", "Pt -2.70 -11.04 2.42", "Pt -1.92 -8.30 2.30", "Pt -1.18 -5.66 2.43", "Pt -0.77 -13.10 2.30", "Pt 0.00 -10.41 2.43", "Pt 0.76 -7.69 2.45", "Pt 1.16 -15.05 2.36", "Pt 1.95 -12.42 2.31", "Pt 2.69 -9.72 2.42", "Pt 3.47 -7.03 2.40", "Pt 3.83 -14.40 2.37", "Pt 4.64 -11.71 2.37", "Pt 5.41 -9.05 2.34", "Pt 6.11 -6.34 2.38", "Pt 6.52 -13.72 2.45", "Pt -2.32 -6.81 4.64", "Pt -1.95 -14.18 4.68", "Pt -1.16 -11.54 4.63", "Pt -0.38 -8.83 4.67", "Pt 0.39 -6.13 4.66", "Pt 0.77 -13.48 4.56", "Pt 1.53 -10.80 4.67", "Pt 2.29 -8.16 4.70", "Pt 3.10 -5.45 4.63", "Pt 3.47 -12.81 4.64", "Pt 4.27 -10.13 4.60", "Pt 5.02 -7.46 4.60", "Pt 5.41 -14.83 4.73", "Pt 6.18 -12.15 4.65", "Pt 6.99 -9.46 4.58", "Pt -3.09 -15.25 7.02", "Pt -2.36 -12.63 6.92", "Pt -1.56 -9.94 6.86", "Pt -0.78 -7.24 6.89", "Pt -0.37 -14.61 6.87", "Pt 0.38 -11.95 6.86", "Pt 1.17 -9.25 7.09", "Pt 1.92 -6.57 6.89", "Pt 2.35 -13.94 6.89", "Pt 3.09 -11.24 6.86", "Pt 3.86 -8.57 6.87", "Pt 4.62 -5.88 6.92", "Pt 5.01 -13.26 6.98", "Pt 5.79 -10.58 6.85", "Pt 6.56 -7.89 6.84", "Pt -2.72 -11.05 9.16", "Pt -1.97 -8.40 9.13", "Pt -1.31 -5.67 9.18", "Pt -0.82 -13.07 9.17", "Pt -0.10 -10.47 9.23", "Pt 0.72 -7.78 9.23", "Pt 1.20 -14.99 9.11", "Pt 1.87 -12.39 9.15", "Pt 2.62 -9.75 9.25", "Pt 3.45 -7.03 9.16", "Pt 3.81 -14.44 9.47", "Pt 4.62 -11.78 9.11", "Pt 5.46 -8.97 9.09", "Pt 6.11 -6.37 9.22", "Pt 6.53 -13.69 9.47", "Si 8.49 17.18 15.50", "O 1.81 13.78 26.04", "O 2.63 20.15 17.85", "Si 11.50 16.99 15.17", "O 5.50 13.28 15.92", "O 7.26 17.06 27.22", "O 11.92 13.51 13.02", "O 13.20 15.51 24.57", "O 6.93 20.11 19.81", "O 10.40 11.97 17.72", "Si 2.26 10.38 26.52", "Si 14.74 17.73 22.23", "O 5.91 11.44 21.85", "Si 12.43 16.78 23.89", "O 14.51 9.15 21.61", "O 5.30 20.29 17.66", "Si 12.29 13.25 27.51", "Si 10.08 11.22 14.03", "O 9.37 14.50 12.76", "O 6.13 17.31 22.81", "O 7.60 13.66 20.34", "O 6.43 11.03 14.99", "O 2.78 13.59 15.68", "Si 2.45 14.35 14.24", "O 9.49 14.34 17.13", "O 4.12 11.15 20.00", "O 8.80 17.43 23.34", "Si 6.25 16.21 11.29", "Si 3.05 19.42 14.24", "Si 7.95 18.54 27.16", "O 1.47 16.19 22.67", "O 1.82 20.46 14.07", "O 6.83 15.14 12.36", "Si 5.47 19.06 12.24", "O 5.33 17.71 25.58", "O 9.71 9.52 24.10", "O 0.05 12.39 15.18", "Si 10.24 20.22 20.49", "O 8.94 15.68 19.48", "Si 3.97 19.53 17.18", "O 4.03 14.83 14.12", "O 10.19 19.70 18.92", "Si 4.29 14.29 15.68", "O 9.19 20.28 14.16", "O 7.10 15.93 24.74", "Si 0.96 10.73 18.56", "O 7.87 19.57 22.42", "O 4.14 17.98 17.60", "Si 7.94 14.75 13.47", "O 4.84 10.31 24.67", "O 6.86 19.60 12.90", "Si 4.43 10.76 21.54", "O 3.80 13.65 27.73", "Si 7.63 19.85 14.30", "Si 6.39 13.83 19.26", "O 6.40 22.43 18.66", "O 8.60 19.07 28.50", "O 10.96 9.50 26.58", "Si 11.49 14.66 22.09", "O 9.14 18.30 26.11", "Si 8.64 14.80 20.85", "O 5.30 19.68 10.74", "O 3.41 11.32 22.63", "Si 6.29 16.47 26.06", "O 12.37 10.90 24.99", "O 11.46 15.56 14.44", "Si 2.64 13.97 24.66", "O 12.73 14.51 21.06", "Si 5.80 20.99 19.01", "Si 7.54 20.63 21.24", "O 10.02 17.60 15.21", "O 5.66 17.44 12.19", "O 7.46 13.39 14.21", "O 14.30 16.66 21.11", "Si 6.83 12.53 15.44", "Si 4.93 14.72 28.23", "O 8.37 16.73 17.05", "O 3.90 12.93 24.63", "O 3.07 15.94 18.91", "O 11.72 13.70 23.38", "Si 10.47 13.42 12.26", "O 6.99 14.74 18.06", "Si 8.89 8.85 22.87", "Si 13.82 15.39 20.26", "O 10.32 21.97 12.58", "Si 3.40 16.56 17.47", "O 7.83 15.47 22.08", "O 8.33 22.39 16.60", "O 8.05 15.95 14.55", "O 4.14 19.48 13.05", "Si 4.96 9.27 25.93", "O 9.01 21.22 20.89", "Si 10.53 18.73 25.44", "O 2.43 17.94 14.32", "O 11.20 11.08 20.17", "O 4.38 15.52 16.70", "O 11.09 7.46 24.97", "O 2.15 11.63 27.54", "O 12.06 16.79 16.68", "O 7.58 18.49 15.19", "Si 7.45 16.52 23.25", "O 9.88 8.98 21.57", "O 5.48 15.28 26.81", "Si 13.72 11.36 24.22", "O 6.78 19.57 26.63", "O 10.81 13.68 10.70", "O 3.64 9.57 26.84", "Si 8.49 15.38 17.93", "O 10.07 14.31 21.40", "Si 9.51 12.78 16.66", "O 11.33 13.86 28.65", "O 13.52 9.70 15.60", "O 13.55 17.79 23.34", "O 5.07 14.49 19.91"]}, "run_times": ["relaxation with r²SCAN (189 atoms): 81 s on 16 vCPUs (AMD EPYC).", "single point with r²SCAN (189 atoms): 969 s on 16 vCPUs (AMD EPYC).", "single point with HSE06, 2 runs (189 atoms): 50 to 254 s each on one H200.", "single point with LAK, 2 runs (189 atoms): 237 to 2,340 s each on 16 vCPUs (AMD EPYC).", "single point with PBEsol (189 atoms): 429 s on 16 vCPUs (AMD EPYC)."]}